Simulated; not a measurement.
{"formula": "YScZn2Sn2", "space_group": "P6_3/mmc", "property": "plasma frequency and Fermi velocity", "method": {"name": "r²SCAN", "program": "The DFT code and BoltzTraP2 26.3.1", "known_error": "In our tests on 28 metals, its plasma frequencies missed the measured ones by 13% in the median and were mostly too high, most of all in the magnets Fe and FeSn, at 1.7 and 2.6 times the measured."}, "notes": ["BoltzTraP2 interpolated the bands from 8203 irreducible k-points. The sums over the Fermi surface are at 300 K, without spin–orbit coupling. The plasma frequency is Drude's, unscreened. All electrons are taken to have one mean free path λ, which isn't calculated. Correlations that make electrons heavier are left out."], "caution": "The crystal's structure or ground state is in some doubt; see the notes after the results.", "values": {"plasma_frequency_eV": 2.26, "rms_fermi_velocity_1e5_m_per_s": 4.97, "resistivity_times_mean_free_path_1e-16_ohm_m2": 48.9, "lowest_plasma_frequency_eV": 1.75, "highest_plasma_frequency_eV": 2.47, "resistivity_times_mean_free_path_along_best_axis_1e-16_ohm_m2": 41.6, "resistivity_times_mean_free_path_along_worst_axis_1e-16_ohm_m2": 75.7}, "structure": {"cell": {"a": 4.429, "c": 15.397}, "sites": [["Y", "2b", 0, 0, 0.25], ["Sc", "2a", 0, 0, 0], ["Zn", "4f", "1/3", "2/3", 0.1566], ["Sn", "4f", "1/3", "2/3", 0.6069]], "relaxed_in": "r²SCAN", "starting_structure": "a calculated one from the Open Quantum Materials Database"}, "ground_state": {"method": "r²SCAN", "program": "dft", "energy_above_hull_meV_per_atom": 30, "magnetic_order": "none"}, "notes_on_the_results": {"notes": ["The plasma frequency is 2.47 eV in the ab plane and 1.75 along c, with a root mean square of 2.26. On their own k-mesh, these sums have 0.17 states per eV and atom at the Fermi level.", "The resistivity times λ is 41.6 × 10⁻¹⁶ Ω m² in the ab plane and 75.7 along c, with a harmonic mean of 48.9.", "The remaining notes are on the crystal's structure and ground state.", "The crystal lies 30 meV per atom above another structure of this formula, one from OQMD in space group P6_3/mmc too but with its atoms arranged differently."]}, "run_times": {"this_property": ["r²SCAN single point with band energies (12 atoms, 243 k-points, bands at 32 k-points): 22 s on 4 vCPUs (Intel Xeon).", "r²SCAN single point with band energies, 16 runs (12 atoms, 243 k-points): from 9 s (bands at 81 k-points) to 87 s (bands at 2,050 k-points) on 16 vCPUs, summing to 8.8 min.", "BoltzTraP2, band interpolation and Boltzmann transport, 6 runs (12 atoms): from 3 s (6 bands, 32 irreducible k-points) to 76 s (8 bands, 2,880 irreducible k-points) on 4 vCPUs (AMD EPYC), summing to 1.7 min.", "BoltzTraP2, band interpolation and Boltzmann transport (12 atoms, 8 bands, 8,203 irreducible k-points): 6.6 min on 32 vCPUs (Intel Xeon).", "Together these used 6.0 vCPU-hours."]}}